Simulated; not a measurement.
{"formula": "LaTaO4", "space_group": "P2/c", "property": "phonon spectrum", "method": {"name": "harmonic phonons by finite displacements in r²SCAN", "program": "The DFT code for the forces and phonopy 4.13 for the interpolation, with our own scripts for the force constants and sums", "known_error": "In our tests of r²SCAN on insulators without moments, the highest optical frequency at Γ, without any longitudinal shift, was typically 1.3% from the measured one (91 crystals) and the entropy at 298 K 1.2% (62), with nine in ten within about 6 and 4%, but one soft polar mode was 30% too low."}, "notes": ["The force constants are from frozen waves at 8 distinct wavevectors, on a superlattice that is at least 10 Å across.", "The LO–TO splitting is from Born charges and ε∞ found by perturbation theory with r²SCAN.", "The optical frequencies at Γ are without the shift of the longitudinal modes.", "The sums over the modes are given whether or not the crystal survives to each temperature, and leave out anharmonicity and thermal expansion.", "An instability between the calculated wavevectors could be missed, as could a weak one to a uniform strain.", "The Debye temperature is that of a Debye spectrum with the same mean frequency, and can lie far from the usual one, which rests on the sound waves.", "The dispersion's lines are in the reciprocal axes of the conventional cell, and run from Γ up to the wave that doubles the primitive cell. A point with * is interpolated, which is least sure for the lowest branches, and can make a real mode imaginary. At ζ = 0 the longitudinal modes have their shift for that direction.", "Wavevectors q are in the reciprocal axes of the conventional cell.", "The values leave out spin–orbit coupling.", "The remaining notes are on the crystal's structure and ground state.", "In a wide-gap oxide of Ti, V, Nb, Ta, Mo or W, the gap in r²SCAN is typically 0 to 15% below the measured edge of absorption, by our tests."], "values": {"has_imaginary_modes": false, "highest_frequency_cm-1": 817, "optical_frequencies_at_gamma_cm-1": [102, 114, 123, 137, 139, 142, 156, 162, 181, 203, 222, 249, 252, 256, 257, 288, 306, 315, 356, 374, 386, 399, 485, 491, 501, 510, 577, 615, 629, 631, 635, 779, 793], "highest_longitudinal_frequency_at_gamma_cm-1": 817, "frequencies_at_zone_boundary_cm-1": {"q = (1/2, 1/2, 0)": [67, 85, 99, 109, 110, 135, 148, 151, 154, 156, 169, 180, 212, 232, 236, 251, 268, 296, 300, 316, 363, 372, 383, 414, 418, 419, 489, 494, 587, 592, 603, 605, 626, 744, 776, 798], "q = (0, 1/2, 0)": [68, 70, 73, 98, 106, 136, 137, 148, 152, 163, 164, 165, 232, 232, 243, 256, 275, 279, 294, 299, 314, 328, 405, 421, 431, 467, 481, 495, 506, 614, 634, 634, 650, 659, 804, 811], "q = (0, 0, 1/2)": [72, 72, 95, 95, 126, 126, 147, 147, 161, 161, 180, 180, 220, 220, 241, 241, 272, 272, 313, 313, 328, 328, 364, 364, 455, 455, 494, 494, 583, 583, 623, 623, 687, 687, 785, 785], "q = (1/2, 0, 0)": [75, 81, 82, 89, 126, 126, 144, 157, 166, 168, 171, 180, 218, 228, 234, 237, 247, 252, 312, 317, 351, 364, 395, 402, 438, 441, 488, 495, 542, 571, 606, 619, 631, 787, 790, 798], "q = (1/2, 1/2, 1/2)": [81, 81, 87, 87, 109, 109, 119, 119, 183, 183, 191, 191, 232, 232, 238, 238, 281, 281, 317, 317, 341, 341, 405, 405, 431, 431, 490, 490, 568, 568, 617, 617, 679, 679, 785, 785], "q = (1/2, 0, 1/2)": [82, 82, 100, 100, 119, 119, 136, 136, 175, 175, 184, 184, 219, 219, 247, 247, 275, 275, 320, 320, 329, 329, 380, 380, 440, 440, 498, 498, 560, 560, 611, 611, 699, 699, 786, 786], "q = (0, 1/2, 1/2)": [91, 91, 99, 99, 130, 130, 139, 139, 161, 161, 183, 183, 232, 232, 250, 250, 277, 277, 301, 301, 332, 332, 407, 407, 431, 431, 482, 482, 546, 546, 621, 621, 687, 687, 802, 802]}, "dispersion_cm-1": {"(ζ, 0, 0)": {"ζ = 0": [0, 0, 0, 102, 114, 123, 137, 139, 142, 156, 181, 194, 212, 222, 249, 252, 256, 267, 306, 315, 350, 356, 374, 394, 399, 485, 491, 510, 529, 577, 615, 629, 635, 779, 793, 797], "ζ = 1/4*": [40, 44, 90, 108, 109, 119, 127, 144, 156, 163, 173, 193, 218, 219, 245, 248, 257, 259, 298, 322, 351, 360, 394, 395, 401, 478, 489, 498, 535, 573, 612, 624, 632, 783, 792, 797], "ζ = 1/2": [75, 81, 82, 89, 126, 126, 144, 157, 166, 168, 171, 180, 218, 228, 234, 237, 247, 252, 312, 317, 351, 364, 395, 402, 438, 441, 488, 495, 542, 571, 606, 619, 631, 787, 790, 798]}, "(0, ζ, 0)": {"ζ = 0": [0, 0, 0, 102, 114, 123, 139, 142, 154, 156, 162, 181, 203, 222, 249, 256, 257, 265, 288, 306, 315, 374, 386, 399, 443, 485, 491, 501, 516, 615, 629, 631, 635, 678, 793, 817], "ζ = 1/4*": [37, 44, 66, 93, 121, 122, 135, 148, 152, 156, 165, 177, 219, 225, 250, 254, 268, 268, 288, 303, 314, 352, 399, 405, 440, 483, 487, 498, 505, 614, 632, 635, 638, 670, 798, 814], "ζ = 1/2": [68, 70, 73, 98, 106, 136, 137, 148, 152, 163, 164, 165, 232, 232, 243, 256, 275, 279, 294, 299, 314, 328, 405, 421, 431, 467, 481, 495, 506, 614, 634, 634, 650, 659, 804, 811]}, "(0, 0, ζ)": {"ζ = 0": [0, 0, 0, 102, 114, 123, 137, 142, 148, 156, 164, 181, 203, 222, 249, 252, 256, 262, 306, 315, 321, 356, 374, 399, 442, 485, 491, 510, 577, 584, 615, 629, 635, 721, 779, 793], "ζ = 1/4*": [44, 46, 87, 109, 112, 119, 130, 139, 154, 167, 169, 180, 213, 224, 239, 255, 257, 282, 292, 322, 323, 344, 368, 384, 446, 476, 493, 497, 580, 583, 618, 627, 653, 712, 780, 790], "ζ = 1/2": [72, 72, 95, 95, 126, 126, 147, 147, 161, 161, 180, 180, 220, 220, 241, 241, 272, 272, 313, 313, 328, 328, 364, 364, 455, 455, 494, 494, 583, 583, 623, 623, 687, 687, 785, 785]}}, "density_of_states": {"bin_width_cm-1": 50, "percent_of_modes": [1, 8, 13, 11, 9, 9, 8, 5, 6, 7, 2, 4, 7, 3, 1, 5, 1]}, "mean_frequency_cm-1": 341, "mean_frequency_by_element_cm-1": {"La": 143, "Ta": 183, "O": 431}, "debye_temperature_of_the_mean_frequency_K": 655, "widest_gap_cm-1": 7, "branch_groups": [{"branches": 12, "range_cm-1": [0, 196], "kinetic_energy_percent": {"La": 46, "Ta": 37, "O": 17}}, {"branches": 24, "range_cm-1": [203, 817], "kinetic_energy_percent": {"O": 91}}], "zero_point_energy_meV_per_atom": 63.5, "vibrational_free_energy_meV_per_atom": {"50 K": 63, "100 K": 61, "200 K": 51, "298 K": 33, "600 K": -59, "1000 K": -236}, "vibrational_entropy_J_per_K_mol_atoms": {"50 K": 1.5, "100 K": 5.6, "200 K": 14.1, "298 K": 21.2, "600 K": 36.3, "1000 K": 48.4}, "isochoric_heat_capacity_J_per_K_mol_atoms": {"50 K": 3.5, "100 K": 8.8, "200 K": 15.8, "298 K": 19.4, "600 K": 23.2, "1000 K": 24.3}, "isochoric_specific_heat_at_298_K_J_per_g_K": 0.303, "mean_on_site_force_constant_N_per_m": {"La": 203, "Ta": 572, "O": 209}, "rms_displacement_along_one_axis_at_298_K_Å": {"La": 0.066, "Ta": 0.06, "O": 0.083}, "rms_displacement_along_one_axis_at_0_K_Å": {"La": 0.032, "Ta": 0.027, "O": 0.056}, "rms_displacement_by_axis_at_298_K_Å": {"La": {"a": 0.066, "b": 0.067, "c": 0.065}, "Ta": {"a": 0.06, "b": 0.064, "c": 0.054}, "O": {"a": 0.082, "b": 0.084, "c": 0.084}}}, "measured": ["Measured on LaTaO4 (P21/c): highest zone-centre phonon 832 cm⁻¹ (polycrystal, 97.5% dense, infrared reflectivity fit)."], "structure": {"cell": {"a": 5.32, "b": 5.721, "c": 5.48, "beta": 96.62}, "sites": [["La", "2e", 0, 0.2339, 0.25], ["Ta", "2f", 0.5, 0.6817, 0.25], ["O", "4g", 0.2599, 0.102, 0.6156], ["O", "4g", 0.28, 0.4375, 0.9941]], "relaxed_in": "r²SCAN", "starting_structure": "a calculated one from the Alexandria database"}, "ground_state": {"method": "r²SCAN", "program": "dft", "energy_above_hull_meV_per_atom": 0, "magnetic_order": "none"}, "notes_on_the_results": {"notes": ["The zone's boundary is listed only where a wave doubles the cell. The softest mode there has 69% of its kinetic energy on Ta, 20% on La and 11% on O. Ta moves furthest."]}, "run_times": {"this_property": ["r²SCAN single point, 85 runs: from 16 s (12 atoms, 64 k-points) to 86 s (24 atoms, 32 k-points) on 4 vCPUs (AMD EPYC), summing to 58 min.", "r²SCAN DFPT permittivity and Born charges with their ground state (12 atoms, 60 k-points, further k-points of its own for the field's response): 8 s on 16 vCPUs (AMD EPYC).", "phonopy, phonon spectrum and thermal properties from given force constants (12 atoms): 9 s on 4 vCPUs (Intel Xeon).", "phonopy, phonon density of states from given force constants (12 atoms): 4 s on 4 vCPUs (Intel Xeon).", "phonopy, phonon dispersion from given force constants (12 atoms): 1 s on 4 vCPUs (Intel Xeon).", "Together these used 3.9 vCPU-hours."]}}